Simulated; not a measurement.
{"formula": "Ag4Cl3F", "space_group": "Pmmn", "property": "orbital make-up of the electronic states", "method": {"name": "r²SCAN, with Löwdin's projections of the states", "program": "our DFT code", "known_error": "In our tests on 61 crystals, our DFT code and VASP agreed within 0.05 eV on a centre and 1 point on a share nine times in ten, but another choice of orbitals often changes a share by 10 to 60% of itself, and typically moves a centre by 0.1 eV, or by 0.3 for an early metal's d and 0.7 for a metal's p."}, "notes": ["Our DFT code projects the states on free atoms' orbitals, made orthogonal by Löwdin's method, and our own script averages over energy, so counts and shares are approximate.", "A shell's centre is the mean energy of the middle 80% of its filled states, over all its element's atoms, and its marks are the means around their 10% and 90% points. Its count includes its share of the bonds, so a formally empty shell has one too.", "What a shell has below the lowest energy that is counted, as in the 2s bands of N, O and F, is left out, so its count can be short.", "Energies are from the valence-band top, and states are counted down to −12 eV. A shell may have gaps between its marks, so its centre is a mean and needn't be a level. Weight in a distant band can pull a mark far out, and the centre too.", "The shares of the highest filled and the lowest empty state are means over any states that are degenerate with them. Those within 0.3 eV can differ, since a flatter band nearby can outweigh that state.", "The remaining notes are on the crystal's structure and ground state.", "r²SCAN puts Cu's and Ag's filled d levels too high, so such a compound's gap is typically 1 to 2 eV too narrow, and can close."], "caution": "Some of these results are doubtful; see the notes after them.", "values": {"filled_shells": {"Ag 4d": {"electrons_per_atom": 9.9, "centre_eV": -2.31, "lower_mark_eV": -4.2, "upper_mark_eV": -1.1}, "Cl 3p": {"electrons_per_atom": 5.6, "centre_eV": -3.52, "lower_mark_eV": -5.1, "upper_mark_eV": -0.8}, "F 2p": {"electrons_per_atom": 5.7, "centre_eV": -3.48, "lower_mark_eV": -4.5, "upper_mark_eV": -1.2}}, "shares_within_0.3_eV_of_the_valence_band_top_percent": {"Ag 4d": 53, "Cl 3p": 41, "F 2p": 5, "the rest": 2}, "shares_within_0.3_eV_of_the_conduction_band_bottom_percent": {"Cl 3p": 8, "Ag 4d": 8, "F 2p": 1, "the rest": 83}, "shares_of_the_highest_filled_state_percent": {"Ag 4d": 53, "Cl 3p": 40, "F 2p": 5, "the rest": 2}, "shares_of_the_lowest_empty_state_percent": {"Ag 4d": 9, "Cl 3p": 6, "the rest": 85}}, "structure": {"origin_choice": 2, "cell": {"a": 5.435, "b": 8.235, "c": 7.533}, "sites": [["Ag", "2a", 0.25, 0.25, 0.3282], ["Ag", "2b", 0.25, 0.75, 0.041], ["Ag", "4e", 0.25, 0.4626, 0.6784], ["Cl", "2a", 0.25, 0.25, 0.937], ["Cl", "4e", 0.25, 0.5455, 0.3309], ["F", "2b", 0.25, 0.75, 0.7401]], "relaxed_in": "r²SCAN", "starting_structure": "a calculated one from the Alexandria database"}, "ground_state": {"method": "r²SCAN", "program": "our DFT code", "energy_above_hull_meV_per_atom": 44, "magnetic_order": "none"}, "notes_on_the_results": {"notes": ["The rest of the states lies in shells that aren't named, such as most elements' outer s, or in no orbital, as between the atoms. At the conduction-band bottom it is so large that the named shells are a poor description. Most metals' empty p shells aren't projected on, so their neighbours' counts and shares take in part of that weight.", "The remaining notes are on the crystal's structure and ground state.", "The crystal's relaxation moved far from the starting structure."]}, "run_times": {"this_property": ["Our DFT code, r²SCAN single point with density of states (16 atoms, 60 k-points, 560-point k-mesh for the density of states): 48 s on 16 vCPUs (Intel Xeon)."]}}